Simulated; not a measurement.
{"material": "Pm-3m AuZn(110) on I4/mcm Zr₂Ni(211)", "family": "joints between two conductors", "design": {"substrate": "Zr2Ni", "film": "AuZn", "fit": 1}, "method": "One abrupt interface between two stoichiometric slabs in vacuum, at 0 K, with the film strained to the substrate. Indices are on the axes of each space group's standard setting. Each crystal was relaxed beforehand in r²SCAN+rVV10 in VASP. The learned potential PET-MAD ranked its faces and endings, and with D3 chose the arrangement, and but for magnetic metals and some other magnets set the film's thinning and inner displacements and each slab's far face, which DFT holds as they are. r²SCAN+rVV10 in our DFT code (PAW, 480 eV, dipole correction) relaxed up to 6 Å on each side of the interface, and the same atoms of each slab alone, for up to three pairs of endings. The values are those of the pair with the highest work of separation less the cost of its two cuts, which is the potential's less what the bare slabs gain in DFT.", "check_against_measurements": {"summary": "The works were compared with published values for 30 pairs. The 6 pairs of solid elements, whose values rest on estimated surface energies, were 0.27 J/m² off (root mean square), but the 24 of a metal on a carbide, nitride or boride, mostly measured as liquid drops and then raised by 28% (the median by which the solid metals' calculated surface energies exceed their liquids' measured surface tensions), were 1.3 J/m² too high on average, and their differences hardly beat predicting none (1.15 against 1.26 J/m²). The work functions of 41 faces, nearly all of elements, were 0.31 eV off, and 0.11 eV too low on average. Works between other compounds, and the distance, are unchecked. About a fifth of the library was added after this comparison: most of its magnets, ordered alloys and semimetals, every crystal of over 24 atoms, and those with Pr, Nd or a noble gas.", "properties": {"work of separation": {"bar": "missed, with an error in a change of 1.18 J/m², against a bar of 0.45 and 1.44 for predicting no change", "least_change_taken_as_resolved": "1.45 J/m²"}, "contact potential": {"bar": "missed, with an error in a change of 0.41 eV, against a bar of 0.30 and 0.82 for predicting no change", "least_change_taken_as_resolved": "0.45 eV"}}}, "warnings": ["Nothing tests how far the two crystals would react in time, or whether this interface could be grown. Other faces, endings or oxygen contents can give very different values."], "substrate": {"formula": "Zr2Ni", "space_group": "I4/mcm", "lattice_lengths_A": [6.451, 6.451, 5.235], "face": "(211)", "cells_in_the_ending": 1, "outer_planes_before_relaxing": "ZrNi, Zr₂ at 0.6 Å, ZrNi at 1.2 Å, ZrNi at 2.6 Å", "on_the_relaxed_bare_face": "each element's outermost atom lies at a depth of 0.0 Å for Ni and 0.2 Å for Zr", "bare_work_function_eV": 3.99}, "film": {"formula": "AuZn", "space_group": "Pm-3m", "lattice_lengths_A": [3.14, 3.14, 3.14], "face": "(110)", "cells_in_the_ending": 1, "outer_planes_before_relaxing": "AuZn, AuZn at 2.2 Å", "on_the_relaxed_bare_face": "each element's outermost atom lies at a depth of 0.0 Å for Zn and 0.0 Å for Au", "note": "The lattice lengths are the unstrained crystal's, and the bare levels the strained film's.", "bare_work_function_eV": 4.86}, "fit": "6 cells of AuZn(110) on 2 of Zr₂Ni(211), with [1-10] along [11-3], in 86.2 Å² and 132 atoms; the film is strained by +2.3% and +0.8% in the plane and −1.1% along its normal", "values": {"work_of_separation_J_per_m2": 3.44, "shortest_distance_across_A": 2.42, "contact_potential_eV": 0.87}, "standard_errors": {"work_of_separation_J_per_m2": 0.08, "contact_potential_eV": 0.15, "shortest_distance_across_A": 0.1}, "definitions": {"work_of_separation_J_per_m2": "The energy to part the interface into two relaxed slabs, with the film still strained.", "shortest_distance_across_A": "The shortest distance between an atom of the substrate and one of the film.", "contact_potential_eV": "The film's work function less the substrate's, on the bare faces that join.", "standard_errors": "Rough allowances for tied endings, a field in a slab, charge in r²SCAN's bands or a semimetal's gap on the k-mesh. They aren't statistical, and leave out the method's own error."}, "search": ["the learned potential PET-MAD, with D3's dispersion, relaxed 30 placings of 3 pairs of endings, and has a work of separation of 3.54 J/m² for this one", "Zr₂Ni ends, before relaxing and in one cell of its face, in ZrNi, Zr₂ at 0.6 Å, ZrNi at 1.2 Å, ZrNi at 2.6 Å", "AuZn ends, before relaxing and in one cell of its face, in AuZn, AuZn at 2.2 Å"], "other_endings": ["in the same DFT with Zr₂Ni ending in Zr, Zr₂ at 0.4 Å, ZrNi at 0.9 Å, ZrNi at 2.4 Å, which ranks 0.00 J/m² behind: contact potential +1.18 eV and work of separation 3.60 J/m², with a bare work function of 3.69 eV for Zr₂Ni and Zn–Ni nearest across (its joined cell's furthest atom, of Zn, moved 1.89 Å; less sure, for a rearranged joined cell)", "in the same DFT with Zr₂Ni ending in Ni, ZrNi at 1.4 Å, Zr₂ at 1.9 Å, ZrNi at 2.4 Å, which ranks 0.26 J/m² behind: contact potential +0.77 eV and work of separation 3.35 J/m², with a bare work function of 4.09 eV for Zr₂Ni and Zn–Ni nearest across (its joined cell's furthest atom, of Au, moved 1.34 Å; less sure, for a rearranged joined cell and the start of a reaction or of mixing)", "another pair of endings ties with the first, in this ranking or in the potential's alone, so its values could have come first"], "bonding": "shortest distance across 2.42 Å (Zn–Ni, the film's atom first); contacts within 1.17 times their covalent radii and 0.7 Å of both atoms' shortest: Zn–Ni 5.8 per nm² at 2.42–2.70 Å, Au–Ni 5.8 per nm² at 2.62–2.76 Å, Zn–Zr 13.9 per nm² at 2.78–3.34 Å, Au–Zr 16.2 per nm² at 2.79–3.38 Å", "structure": {"cell_A": [[3.908, 8.197, 0.0], [-10.518, 0.0, 0.0], [0.0, 0.0, 38.4]], "symbols": "Ni Zr Zr Zr Zr Ni Ni Zr Zr Zr Zr Ni Ni Zr Zr Zr Zr Ni Ni Zr Zr Zr Zr Ni Ni Zr Zr Zr Zr Ni Ni Zr Zr Zr Zr Ni Ni Zr Zr Zr Zr Ni Ni Zr Zr Zr Zr Ni Ni Zr Zr Zr Zr Ni Ni Zr Zr Zr Zr Ni Au Zn Au Zn Au Zn Au Zn Au Zn Au Zn Au Zn Au Zn Au Zn Au Zn Au Zn Au Zn Au Zn Au Zn Au Zn Au Zn Au Zn Au Zn Au Zn Au Zn Au Zn Au Zn Au Zn Au Zn Au Zn Au Zn Au Zn Au Zn Au Zn Au Zn Au Zn Au Zn Au Zn Au Zn Au Zn Au Zn", "substrate_atoms": 60, "positions_from_the_learned_potential_A": [[-3.36, 7.77, 7.22], [-4.62, 3.44, 7.4], [-2.08, 5.47, 7.73], [-4.64, 0.08, 7.72], [-2.06, 2.17, 8.13], [-4.75, 5.89, 8.22], [-0.73, 4.05, 9.55], [-3.33, 7.82, 9.76], [-4.62, 1.71, 10.14], [-3.36, 4.48, 10.22], [-5.99, 6.6, 10.6], [-2.0, 2.17, 10.85], [-3.3, 0.29, 12.11], [-0.67, 4.07, 12.32], [-3.33, 6.17, 12.72], [-0.68, 0.73, 12.76], [-3.33, 2.83, 13.15], [-5.96, 6.61, 13.38], [-1.97, 4.72, 14.67], [-3.26, 0.29, 14.88], [-0.65, 2.4, 15.23], [-4.6, 5.2, 15.34], [-1.99, 7.23, 15.73], [-3.18, 2.84, 15.9], [-4.47, 0.94, 17.1], [-1.82, 4.72, 17.52], [-4.54, 6.85, 17.86], [-1.85, 1.42, 17.89], [-4.4, 3.51, 18.02], [-1.96, 7.39, 18.42], [1.9, 7.77, 7.22], [0.64, 3.44, 7.4], [-7.34, 5.47, 7.73], [-9.9, 0.08, 7.72], [-7.32, 2.17, 8.13], [0.5, 5.89, 8.22], [-5.99, 4.05, 9.55], [1.93, 7.82, 9.76], [0.64, 1.71, 10.14], [1.9, 4.48, 10.22], [-0.73, 6.6, 10.6], [-7.26, 2.17, 10.85], [-8.56, 0.29, 12.11], [-5.93, 4.07, 12.32], [1.93, 6.17, 12.72], [-5.93, 0.73, 12.76], [-8.59, 2.83, 13.15], [-0.7, 6.61, 13.38], [-7.23, 4.72, 14.69], [-8.51, 0.3, 14.88], [-5.87, 2.43, 15.27], [0.65, 5.16, 15.33], [3.24, 7.22, 15.73], [-8.42, 2.8, 15.91], [-9.76, 0.91, 17.18], [-7.08, 4.71, 17.54], [0.65, 6.79, 17.91], [-7.02, 1.49, 17.97], [0.8, 3.34, 17.95], [3.26, 7.28, 18.35], [-4.25, 3.08, 31.11], [-6.65, 1.71, 31.18], [-5.22, 1.03, 28.93], [-5.67, 3.76, 28.96], [-4.24, 3.08, 26.77], [-6.65, 1.71, 26.77], [-5.25, 0.93, 24.63], [-5.68, 3.68, 24.61], [-4.24, 3.19, 22.43], [-6.55, 1.71, 22.38], [-4.62, 1.16, 19.72], [-5.88, 3.39, 20.37], [-2.29, 7.18, 31.11], [-4.7, 5.81, 31.18], [-3.27, 5.13, 28.93], [-3.72, 7.86, 28.96], [-2.29, 7.18, 26.77], [-4.69, 5.81, 26.77], [-3.29, 5.13, 24.63], [-3.84, 7.88, 24.59], [-2.28, 7.18, 22.58], [-4.64, 5.91, 22.43], [-3.12, 5.44, 20.06], [-3.39, 8.13, 20.36], [-7.1, 4.44, 31.11], [1.01, 3.08, 31.18], [-8.08, 2.39, 28.93], [1.99, 5.13, 28.96], [-7.1, 4.44, 26.77], [1.01, 3.08, 26.77], [-8.09, 2.4, 24.57], [1.91, 5.09, 24.63], [-7.12, 4.47, 22.48], [0.91, 3.32, 22.49], [-8.32, 2.69, 20.32], [2.02, 5.41, 20.06], [-9.06, 0.34, 31.11], [2.97, 7.17, 31.18], [-6.12, 6.49, 28.93], [0.04, 1.03, 28.96], [-9.05, 0.35, 26.77], [2.97, 7.18, 26.77], [-6.16, 6.38, 24.62], [0.07, 0.93, 24.57], [-9.03, 0.57, 22.3], [3.26, 7.21, 22.33], [-5.92, 5.97, 20.17], [-9.9, 0.67, 19.7], [0.56, 5.81, 31.11], [-1.84, 4.44, 31.18], [-0.41, 3.76, 28.93], [-0.87, 6.49, 28.96], [0.56, 5.81, 26.77], [-1.84, 4.44, 26.77], [-0.5, 3.63, 24.66], [-0.8, 6.39, 24.6], [0.8, 6.06, 22.42], [-1.83, 4.52, 22.49], [-0.43, 4.19, 20.27], [-0.78, 6.79, 20.46], [-1.39, 1.71, 31.11], [-3.8, 0.34, 31.18], [1.54, 7.86, 28.93], [-2.82, 2.4, 28.96], [-1.39, 1.71, 26.77], [-3.79, 0.35, 26.77], [1.57, 7.87, 24.57], [-2.87, 2.34, 24.56], [-1.27, 1.75, 22.39], [-3.83, 0.53, 22.36], [1.79, 8.13, 20.36], [-2.64, 2.8, 20.34]], "relaxed_positions_A": [[-3.36, 7.77, 7.22], [-4.62, 3.44, 7.4], [-2.08, 5.47, 7.73], [-4.64, 0.08, 7.72], [-2.06, 2.17, 8.13], [-4.75, 5.89, 8.22], [-0.73, 4.05, 9.55], [-3.33, 7.82, 9.76], [-4.62, 1.71, 10.14], [-3.36, 4.48, 10.22], [-5.99, 6.6, 10.6], [-2.0, 2.17, 10.85], [-3.3, 0.29, 12.11], [-0.67, 4.07, 12.32], [-3.33, 6.17, 12.72], [-0.68, 0.73, 12.76], [-3.33, 2.83, 13.15], [-5.96, 6.61, 13.36], [-2.0, 4.72, 14.65], [-3.3, 0.28, 14.85], [-0.68, 2.35, 15.18], [-4.61, 5.2, 15.29], [-2.01, 7.25, 15.7], [-3.25, 2.84, 15.9], [-4.53, 0.96, 17.14], [-1.9, 4.75, 17.46], [-4.54, 6.89, 17.81], [-1.95, 1.32, 17.77], [-4.44, 3.6, 18.05], [-1.99, 7.47, 18.44], [1.9, 7.77, 7.22], [0.64, 3.44, 7.4], [-7.34, 5.47, 7.73], [-9.9, 0.08, 7.72], [-7.32, 2.17, 8.13], [0.5, 5.89, 8.22], [-5.99, 4.05, 9.55], [1.93, 7.82, 9.76], [0.64, 1.71, 10.14], [1.9, 4.48, 10.22], [-0.73, 6.6, 10.6], [-7.26, 2.17, 10.85], [-8.56, 0.29, 12.11], [-5.93, 4.07, 12.32], [1.93, 6.17, 12.72], [-5.93, 0.73, 12.76], [-8.59, 2.83, 13.15], [-0.7, 6.6, 13.36], [-7.24, 4.72, 14.66], [-8.53, 0.31, 14.87], [-5.87, 2.4, 15.24], [0.61, 5.15, 15.29], [3.21, 7.23, 15.68], [-8.47, 2.78, 15.89], [-9.8, 0.9, 17.19], [-7.15, 4.71, 17.43], [0.6, 6.73, 17.85], [-7.08, 1.55, 17.94], [0.64, 3.35, 17.91], [3.21, 7.23, 18.35], [-4.23, 3.19, 31.11], [-6.63, 1.82, 31.18], [-5.2, 1.14, 28.93], [-5.65, 3.88, 28.96], [-4.22, 3.19, 26.77], [-6.63, 1.83, 26.77], [-5.29, 0.93, 24.64], [-5.62, 3.68, 24.51], [-4.23, 3.33, 22.12], [-6.49, 1.81, 22.38], [-4.66, 1.32, 19.77], [-6.16, 3.41, 20.22], [-2.27, 7.29, 31.11], [-4.67, 5.92, 31.18], [-3.25, 5.24, 28.93], [-3.7, 7.97, 28.96], [-2.27, 7.29, 26.77], [-4.67, 5.92, 26.77], [-3.34, 5.15, 24.6], [-3.86, 7.89, 24.59], [-2.27, 7.24, 22.58], [-4.65, 6.03, 22.42], [-3.06, 5.54, 20.09], [-3.38, 8.23, 20.37], [-7.08, 4.56, 31.11], [1.03, 3.19, 31.18], [-8.06, 2.51, 28.93], [2.01, 5.24, 28.96], [-7.08, 4.56, 26.77], [1.04, 3.19, 26.77], [-8.06, 2.47, 24.55], [1.88, 5.12, 24.63], [-7.14, 4.52, 22.45], [0.85, 3.45, 22.48], [-8.54, 2.64, 20.27], [2.1, 5.45, 20.05], [-9.04, 0.46, 31.11], [2.99, 7.29, 31.18], [-6.1, 6.61, 28.93], [0.06, 1.14, 28.96], [-9.03, 0.46, 26.77], [2.99, 7.29, 26.77], [-6.2, 6.39, 24.61], [0.08, 0.96, 24.56], [-8.97, 0.67, 22.33], [3.35, 7.27, 22.24], [-5.86, 5.95, 20.1], [-10.02, 0.59, 19.75], [0.58, 5.92, 31.11], [-1.82, 4.56, 31.18], [-0.39, 3.87, 28.93], [-0.84, 6.61, 28.96], [0.59, 5.92, 26.77], [-1.82, 4.56, 26.77], [-0.57, 3.62, 24.65], [-0.8, 6.37, 24.58], [0.87, 6.2, 22.43], [-1.84, 4.55, 22.45], [-0.34, 4.52, 20.24], [-0.74, 7.02, 20.49], [-1.37, 1.82, 31.11], [-3.77, 0.46, 31.18], [1.56, 7.97, 28.93], [-2.8, 2.51, 28.96], [-1.37, 1.83, 26.77], [-3.77, 0.46, 26.77], [1.57, 7.96, 24.59], [-2.99, 2.42, 24.46], [-1.3, 1.8, 22.38], [-3.82, 0.66, 22.4], [1.75, 8.22, 20.33], [-2.41, 2.89, 20.13]], "largest_force_eV_per_A": 0.041}, "run_times": ["structure search with the learned potential PET-MAD and D3 (132 atoms): 238 s on 16 vCPUs (AMD EPYC).", "r²SCAN+rVV10 relaxation of a slab in our DFT code, 7 runs (60 to 132 atoms): 48 to 702 s each on 16 vCPUs (AMD EPYC, Intel Xeon).", "r²SCAN+rVV10 single point of a slab in our DFT code, 7 runs (60 to 132 atoms): 66 to 575 s each on 16 vCPUs (AMD EPYC, Intel Xeon)."]}